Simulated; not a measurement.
{"formula": "V4O7", "space_group": "P-1", "property": "sound speeds, the Debye temperature, and rough estimates of the thermal conductivity", "method": {"name": "Christoffel's equation for sound, starting from the crystal as relaxed in vdW-DF3-opt2", "program": "VASP 6.6.1", "run_in": "vdW-DF3-opt2", "by_quantity": ["Debye temperature, longitudinal speed of sound, transverse speed of sound: vdW-DF3-opt2, from the elastic constants"], "in_general": "The elastic constants, from strained cells in the ground state's own method, give the speeds and the Debye temperature. Cahill's model gives the conductivity of a glass, and Slack's formula a rough one for the crystal, with no scattering calculated and the anharmonicity guessed from Poisson's ratio. In our test on 51 measured crystals, with r²SCAN's elastic constants, Slack's was typically off by a factor of 2.6, either way. The ground state's own program gives the stresses. Our own scripts fit the elastic constants to them, and apply the published formulas.", "caveats": ["The ground state's runs didn't search the filling of the open d or f shell, so a state of lower energy, perhaps with a gap, may have been missed."]}, "structure": {"cell": {"a": 5.505, "b": 6.756, "c": 6.999, "alpha": 64.42, "beta": 70.68, "gamma": 75.2}, "sites": [["V", "2i", 0.1805, 0.1039, 0.2589], ["V", "2i", 0.1869, 0.0931, 0.7617], ["V", "2i", 0.2812, 0.6296, 0.5842], ["V", "2i", 0.2903, 0.6292, 0.0817], ["O", "2i", 0.0273, 0.1723, 0.019], ["O", "2i", 0.0845, 0.3903, 0.2579], ["O", "2i", 0.1703, 0.7755, 0.2979], ["O", "2i", 0.2064, 0.9469, 0.5649], ["O", "2i", 0.3543, 0.3341, 0.5905], ["O", "2i", 0.3988, 0.5325, 0.84], ["O", "2i", 0.4713, 0.8975, 0.8625]], "relaxed_in": "vdW-DF3-opt2", "starting_structure": "a measured one from the Crystallography Open Database"}, "values": {"longitudinal_sound_speed_of_a_polycrystal_in_km/s": 8.33, "shear_sound_speed_of_a_polycrystal_in_km/s": 4.32, "Debye_mean_of_the_sound_speeds_in_km/s": 4.81, "highest_sound_speed_in_any_direction_in_km/s": 8.76, "lowest_sound_speed_in_any_direction_in_km/s": 3.49, "acoustic_impedance_of_a_polycrystal_in_MRayl": 39.8, "Debye_temperature_from_the_elastic_constants_in_K": 666, "least_lattice_thermal_conductivity_at_300_K_by_Cahill's_model_in_W/(m_K)": 1.48, "lattice_thermal_conductivity_at_300_K_by_Slack's_formula_in_W/(m_K)": null}, "notes_on_the_results": {"notes": ["Sound, from the elastic constants by VASP's vdW-DF3-opt2: in a polycrystal 8.33 km/s lengthwise and 4.32 in shear, from a bulk modulus of 212 GPa, a shear modulus of 89.1 GPa and a density of 4.77 g/cm³. Its acoustic impedance is 39.8 MRayl.", "The three waves' speeds in km/s are 7.93, 4.87 and 4.16 along a; 8.25, 4.62 and 4.07 along b; 8.51, 4.56 and 3.67 along c. Over all directions they range from 3.49 to 8.76.", "Debye temperature: 666 K, from a mean speed of 4.81 km/s, which is over the single crystal's directions and weights the slowest waves most.", "Cahill's model gives 1.48 W/(m K) at 300 K for the conductivity that its lattice would have as a glass, which is roughly the least that it could have.", "In vdW-DF3-opt2 it is a metal, whose electrons carry and scatter heat, so Slack's estimate is left out."]}, "run_times": {"this_calculation": ["The learned potential PET-OMat, finite-difference Hessian to precondition DFT's relaxation, 13 runs (22 atoms): 12 to 17 s each on 4 vCPUs (Intel Xeon), summing to 3.0 min.", "VASP, vdW-DF3-opt2 relaxation in a fixed cell for the elastic constants, 13 runs (22 atoms, 576 k-points, spin-polarised): from 4.8 h (7 steps) to 8.9 h (11 steps) on 32 vCPUs, summing to 100 h.", "Together these used 3212 vCPU-hours."]}}